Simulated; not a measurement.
{"property": "capture of carriers at a defect's level", "host": "4H-SiC", "formula": "SiC", "space_group": "P6_3mc", "defect": "Be on a site of Si next to an interstitial O", "symbol": "Be_Si–O_i", "level": "(-1/-2)", "lies_on": "the hexagonal site of Si", "method": "Every value is calculated by DFT, and not measured, in our plane-wave PAW DFT code. Each is under its method's name: the screened hybrid HSE06; DD-r²SCAN, which is r²SCAN with a share of 1/ε∞ = 0.151 of unscreened exact exchange; the middle-range hybrid HISS; or plain r²SCAN, whose gap is too narrow. The cell has 160 sites, on r²SCAN's lattice, with a shifted 2×2×2 k-mesh and smooth cutoffs centred on 510 eV (HSE06 and HISS) and 540 eV (DD-r²SCAN and r²SCAN). Each charge's start came from a search of many sites, shapes and spins in r²SCAN and HSE06, on an earlier build. HSE06 relaxed those starts. To find two states that a downhill path joins, one charge's structure is then given the other charge and relaxed. Each method relaxed both states at those spins, and followed each along the line through the minima, with closed shells kept unpolarised. Lower electronic states were searched for at both minima's structures, and not at the other points. The points take a looser SCF tolerance than the default, which moved a test's energy by under 0.2 meV. Where the carrier leaves its orbital on the defect, the difference of the two curves is extended as a straight line. Levels have Kumagai and Oba's correction (Phys. Rev. B 89, 195205), and count from that method's own band edges. The ions beyond the cell are added, as a second vibration that a point charge displaces, to the relaxation energies, Huang–Rhys factors, light, barriers and cross-sections. Cross-sections follow Alkauskas, Yan and Van de Walle (Phys. Rev. B 90, 075202), on each method's anharmonic curves. All take HSE06's electron–phonon coupling with the bands within 26 meV of the edge, uncorrected for the cell's charge, and a point charge's Sommerfeld factor at HSE06's harmonic mean mass. That analysis is by our own code. There is no spin–orbit coupling, dispersion term, vibrational entropy or narrowing of the gap by vibrations.", "lab_check": {"result": "This kind missed most of the marks that were set before it was compared with measurements. Only its levels passed. The figures are HSE06's, mostly for Si, Ge and GaN, and no gate oxide or silicon nitride was checked.", "levels": "Passed in HSE06 and DD-r²SCAN, and missed in the other two. 55 of 57 were found, and missed by 0.13 eV on average (10% of the gap), and by up to 0.67. DD-r²SCAN's missed by 0.13, HISS's by 0.18 and r²SCAN's by 0.28. Differences within a host missed by 0.14 eV, which is 90% of their mean size, though those over 0.2 eV had the right sign in 93% of pairs. The only three in oxides (Ga₂O₃ and ZnO) were all about 0.4 eV too shallow (34 to 71% of their depth). HSE06's gaps of GaN and AlN are 8% too narrow, and the other hybrids' 5 to 16% too wide. Oxides' gaps may be further off.", "relaxation_energies": "Missed. 20 were too large by 0.17 eV on average (53% of the measured mean), as an offset and not a factor, and the other hybrids' were larger still. In GaN about 0.07 eV of that comes from how the measured ones are defined. Changes within a host were good to 28%, and those over 0.1 eV had the right sign in 96% of pairs. Ten phonon energies were 37% too low, largely as they leave out the ions beyond the cell.", "light": "Missed. All 16 energies were too low, by 0.45 eV on average (17%; DD-r²SCAN's missed by 12% and HISS's by 11%) and by up to 1.3 in ZnO, though changes over 0.2 eV within a host all had the right sign. Ten widths in GaN were within 11% on average, but their order was unreliable.", "cross_sections": "Missed badly. 30 of 44 got a value. The 16 that release under three times their relaxation energy were off by a median factor of 10, and by up to 10⁵. The other 14 were off by a median factor of about 6,000, and by up to 10¹⁰ or more, nearly all too low, as were all 7 at attractive centres.", "barriers": "Missed. The cross-sections' own had a value for only 11, which missed by 0.02 eV on average, or as much as their size. Of the 16 classical barriers on the curves, 8 were under 0.1 eV, and the rest were 0.12 to 2.3 eV. So a high barrier or a small cross-section here doesn't show that the real capture is slow."}, "known_error": "A random sample, of 69 levels of 25 defects, was repeated in HSE06 in a cell about twice as large, at one k-point. In gaps over 2 eV the levels moved by 0.3% of the gap on average, the relaxation energies by 1.5% of their mean and the barriers by 5% of theirs. In narrower gaps those were 1.3%, 7% and 27%, the last mostly in a few cases. Cross-sections typically moved under twofold, but at worst by over 10⁵ (in Ge). By the later, fuller set of those repeats, about one in nine distances between the minima, and one in seven Huang–Rhys factors, moved by 10% or more. Searching 26 crossings in all coordinates changed their barriers by about 20% of their mean, and lowered 5 by over 0.1 eV. In a small cell, VASP's HSE06 repeated 172 sums of the two relaxation energies to 0.3% of their mean in the wider gaps, and to 0.5% in the narrower. In one more it ended in another electronic state, and was 55% higher. A barrier that rests on an extended curve is rough. Searching 61 defects again, with three times the random moves, found a lower state at 7 of their 183 stable charges (4%).", "definitions": "Q is the mass-weighted distance along the straight line from the higher charge's minimum (x = 0) to the lower's (x = 1). A charge's relaxation energy is its energy at the other's structure above its own minimum. Its phonon energy is from the cell's curvature along Q about that minimum, and its Huang–Rhys factor counts the phonons in its relaxation. A barrier on the curves is the least classical energy at which the two states meet, with the carrier at its band's edge. Tunnelling or a crossing off the line can make a real activation energy far lower, and a repulsive centre's field adds to it. Marcus's is (released − λ)²/4λ, for the mean relaxation energy λ, where the two are within twofold. A capture is inverted if it releases more than the final charge's relaxation energy. Light's energies are vertical ones, between the level and that band's edge. They're given where they lie in the gap and both charges keep the carrier on the defect, and don't show that it glows. A width is at half height, for a Gaussian. It takes one vibration along the line for all those in the cell, and so is narrower than they would give wherever soft and stiff ones both take part. A cross-section is for direct capture by many phonons alone, into one final structure, and is the coefficient over √(3kT/m), with the density-of-states mass. It leaves out capture through excited or hydrogen-like states, other vibrations, Auger capture and light, so a real one can be far larger. The carrier is taken to be in its band, though many oxides trap holes by themselves. A host's atom between the sites, with an empty site beside it, has sometimes just swung aside by about 1 Å, with its bonds whole. A small v is a vacancy.", "notes_with_values_in_HSE06_unless_they_name_another_method": ["Some of these results are doubtful; see the notes after them."], "band_gap_eV": {"HSE06": 3.14, "DD-r²SCAN": 3.5, "HISS": 3.68, "r²SCAN": 2.61}, "level_above_valence_band_eV": {"HSE06": 1.7, "DD-r²SCAN": 1.91, "HISS": 2.12, "r²SCAN": 1.37}, "distance_between_the_minima_u½Å": {"HSE06": 1.96, "DD-r²SCAN": 1.95, "HISS": 2.04, "r²SCAN": 1.91}, "longest_move_of_an_atom_Å": {"HSE06": 0.38, "DD-r²SCAN": 0.39, "HISS": 0.41, "r²SCAN": 0.38}, "part_of_each_relaxation_energy_from_ions_beyond_the_cell_eV": 0.09, "states": [{"charge": -1, "net_spin_μB": 1, "structure_in_HSE06": "One Be lies 0.42 Å from a 4-fold site of Si, with 1 O at 1.49 Å and 2 C at 1.75 Å. One O lies between the sites, with 1 C at 1.43 Å, 1 Be at 1.49 Å and 1 Si at 2.08 Å. Those two atoms are 1.49 Å apart.", "relaxation_energy_eV": {"HSE06": 0.88, "DD-r²SCAN": 0.92, "HISS": 1.08, "r²SCAN": 0.72}, "phonon_energy_meV": {"HSE06": 41, "DD-r²SCAN": 43, "HISS": 44, "r²SCAN": 41}, "Huang_Rhys_factor": {"HSE06": 20.0, "DD-r²SCAN": 20.0, "HISS": 23.0, "r²SCAN": 16.0}}, {"charge": -2, "net_spin_μB": 0, "structure_in_HSE06": "One Be lies 0.37 Å from a 4-fold site of Si, with 1 O at 1.53 Å and 3 C at 1.86 to 1.87 Å. One O lies between the sites, with 1 C at 1.41 Å, 1 Be at 1.53 Å and 1 Si at 1.83 Å. Those two atoms are 1.53 Å apart.", "relaxation_energy_eV": {"HSE06": 1.13, "DD-r²SCAN": 1.16, "HISS": 1.24, "r²SCAN": 1.07}, "phonon_energy_meV": {"HSE06": 63, "DD-r²SCAN": 64, "HISS": 64, "r²SCAN": 63}, "Huang_Rhys_factor": {"HSE06": 17.0, "DD-r²SCAN": 17.0, "HISS": 19.0, "r²SCAN": 16.0}}], "electron_capture": {"reaction": "Be_Si–O_i(-1) + e⁻ → Be_Si–O_i(-2)", "centre": "repulsive", "energy_released_eV": {"HSE06": 1.44, "DD-r²SCAN": 1.59, "HISS": 1.56, "r²SCAN": 1.23}, "barrier_on_the_curves_eV": {"HSE06": 0.03, "DD-r²SCAN": 0.06, "HISS": 0.03, "r²SCAN": 0.01}, "Marcus's_barrier_eV": {"HSE06": 0.05, "DD-r²SCAN": 0.07, "HISS": 0.04, "r²SCAN": 0.03}, "emitted_light_eV": {"HSE06": 0.31, "DD-r²SCAN": 0.43, "HISS": 0.33, "r²SCAN": 0.16}, "absorbed_light_that_frees_the_carrier_eV": {"HSE06": 2.31, "DD-r²SCAN": 2.51, "HISS": 2.64, "r²SCAN": 1.95}, "direct_multiphonon_cross_section_at_300_K_cm²": {"HSE06": 5.7e-18, "DD-r²SCAN": 2.9e-18, "HISS": 5.5e-18, "r²SCAN": 8.6e-18}, "its_range_among_the_hybrids_in_decades": 0.3, "in_HSE06": {"coupling_eV_per_u½Å": 0.012, "coupling_taken_at": "Be_Si–O_i(-2)", "Sommerfeld_factor_at_300_K": 0.014, "coefficient_at_300_K_cm³_per_s": 1.1e-10, "cross_section_cm²": {"150 K": 1.4e-18, "450 K": 1.1e-17}, "its_activation_energy_near_300_K_eV": 0.04}}, "hole_capture": {"reaction": "Be_Si–O_i(-2) + h⁺ → Be_Si–O_i(-1)", "centre": "attractive", "energy_released_eV": {"HSE06": 1.7, "DD-r²SCAN": 1.91, "HISS": 2.12, "r²SCAN": 1.37}, "barrier_rests_on_an_extended_curve_in": "HSE06, DD-r²SCAN, HISS and r²SCAN", "barrier_on_the_curves_eV": {"r²SCAN": "0.2 to 0.6, by where the extension begins"}, "Marcus's_barrier_eV": {"HSE06": 0.12, "DD-r²SCAN": 0.18, "HISS": 0.2, "r²SCAN": 0.06}, "emitted_light_eV": {"HSE06": 0.83, "DD-r²SCAN": 0.99, "HISS": 1.04, "r²SCAN": 0.65}, "its_width_at_0_K_eV": {"HSE06": 0.42, "DD-r²SCAN": 0.44, "HISS": 0.52}, "absorbed_light_that_frees_the_carrier_eV": {"HSE06": 2.83, "DD-r²SCAN": 3.07, "HISS": 3.36, "r²SCAN": 2.45}, "doubts_on_the_cross_section": "An attractive centre often captures much faster through its hydrogen-like states.", "direct_multiphonon_cross_section_at_300_K_cm²": {"HSE06": 2.5e-15, "DD-r²SCAN": 4.2e-16, "HISS": 1.1e-15}, "its_range_among_the_hybrids_in_decades": 0.8, "in_HSE06": {"coupling_eV_per_u½Å": 0.065, "coupling_taken_at": "Be_Si–O_i(-1)", "Sommerfeld_factor_at_300_K": 27.0, "coefficient_at_300_K_cm³_per_s": 2.3e-08, "cross_section_cm²": {"150 K": 3.7e-15, "450 K": 2.8e-15}, "its_activation_energy_near_300_K_eV": 0.0}}, "agreement_between_methods": {"the_level_lies": {"in the gap's upper half": "HSE06, DD-r²SCAN, HISS and r²SCAN"}, "the_lower_barrier_on_the_curves_is": {"the electron's": "HSE06, DD-r²SCAN and HISS"}, "the_electron's_capture_is": {"inverted": "HSE06, DD-r²SCAN, HISS and r²SCAN"}, "the_hole's_capture_is": {"inverted": "HSE06, DD-r²SCAN, HISS and r²SCAN"}, "range_of_λ_among_the_hybrids_as_percent_of_its_mean": 14}, "atoms_in_HSE06": {"orbital_that_takes_the_carrier": "By Löwdin's projections at x = 0.5 and one k-point, which can make like atoms differ, it has 59% on C4 (mostly p) and 7% on C6 (mostly p), and 5% on the half of the atoms that is furthest from the defect.", "bonds_and_near_distances_that_change_most_Å_from_-1_to_-2": ["C4–Be1 2.416 → 1.864", "Si1–O1 2.076 → 1.827", "C3–Be1 1.751 → 1.869", "C2–Be1 1.750 → 1.866", "Si1–C5 1.889 → 1.941", "Si2–C4 1.823 → 1.779"], "columns": "atom | place at x = 0, in Å from the defect's middle | move to x = 1, in Å | moments at x = 0 and 1, in μB | Bader charges likewise", "nearest_atoms": ["O1 | 0.00 -0.44 0.60 | -0.01 -0.01 0.19 | 0.06 0.00 | -1.38 -1.44", "Be1 | 0.00 0.44 -0.60 | 0.00 -0.38 -0.05 | 0.04 0.00 | 1.69 1.67", "C1 | 0.00 0.16 1.89 | 0.00 0.10 0.12 | 0.03 0.00 | -1.65 -1.63", "C2 | -1.58 1.10 -0.99 | 0.02 -0.04 0.02 | 0.01 0.00 | -2.91 -2.88", "C3 | 1.57 1.10 -0.99 | -0.03 -0.05 0.02 | 0.01 0.00 | -2.91 -2.87", "Si1 | 0.00 -1.64 2.30 | 0.00 0.06 -0.07 | 0.00 0.00 | 2.90 2.93", "C4 | 0.00 -1.92 -1.09 | 0.00 0.17 0.00 | 0.53 0.00 | -2.26 -2.85", "Si2 | 0.00 -1.62 -2.89 | 0.00 -0.04 0.02 | 0.06 0.00 | 2.88 2.89", "C5 | 0.00 -1.66 4.19 | 0.00 0.00 -0.02 | 0.00 0.00 | -2.88 -2.86", "C6 | 0.00 -3.42 -3.48 | 0.00 -0.02 -0.03 | 0.05 0.00 | -2.83 -2.88"]}, "curves_in_HSE06": {"columns": "x | Q in u½Å | the cell's energy in eV above its own minimum, of Be_Si–O_i(-1) | of Be_Si–O_i(-2). Brackets mark a point that the curve leaves out, as one charge's electrons are changing their state there or before it, and a dash one that wasn't obtained.", "points": ["-1.63 | -3.19 | 2.601 | 5.131", "-1.23 | -2.41 | 1.416 | 3.810", "-0.84 | -1.65 | 0.626 | 2.750", "-0.43 | -0.84 | 0.153 | 1.830", "0.00 | 0.00 | 0.000 | 1.044", "0.25 | 0.49 | 0.048 | 0.658", "0.50 | 0.98 | 0.190 | 0.333", "0.75 | 1.47 | 0.434 | 0.096", "1.00 | 1.96 | 0.786 | 0.000", "1.31 | 2.58 | (1.100) | 0.218", "1.50 | 2.95 | – | 0.645", "1.70 | 3.34 | – | 1.455", "1.88 | 3.69 | – | 2.667"]}, "host_crystal": {"primitive_cell_Å": ["3.0779 0.0000 0.0000", "-1.5390 2.6655 0.0000", "0.0000 0.0000 10.0772"], "supercell_matrix": [[0, 4, 0], [2, -1, -1], [-5, -2, 0]], "nearest_image_Å": 12.3, "means_over_directions_in_r²SCAN": {"optical_permittivity": 6.64, "static_permittivity": 10.0, "mean_longitudinal_optical_phonon_meV": 121}, "masses_of_one_band_and_valley_in_HSE06": {"electron": {"density_of_states": 0.35, "harmonic_mean": 0.34}, "hole": {"density_of_states": 1.6, "harmonic_mean": 0.68}}}, "notes_on_the_results": {"notes_with_values_in_HSE06_unless_they_name_another_method": ["This Be_Si–O_i(-1) lies 0.14 eV above the lowest that was found at that charge, which lies on the quasi-cubic site of Si. The level between the two charges' lowest states, which needs a change of site, is at 1.84 eV from the valence band's edge.", "In r²SCAN the range of the hole's barrier includes an extension from a point at which two orbitals seem to mix, which tends to be too high.", "In r²SCAN the carrier changes its orbital on the defect between the minima. The curves keep to one orbital, so barriers beyond that change are less sure."]}, "run_times": ["HSE06 relaxation and search for lower electronic states in our DFT code, 4 runs (161 atoms): 29 to 37 s each on one H100.", "HSE06 in our DFT code: both charges' relaxations, the points of both curves, and the searches for lower electronic states (161 atoms): 206 s on one H100.", "HSE06 relaxation of the perfect supercell, and band edges in the primitive cell, in our DFT code (160 atoms): 17 s on one H200.", "HSE06 electron–phonon couplings with the band edges in our DFT code (161 atoms): 143 s on one H100.", "DD-r²SCAN in our DFT code: both charges' relaxations, the points of both curves, and the searches for lower electronic states (161 atoms): 277 s on one H100.", "DD-r²SCAN relaxation of the perfect supercell, and band edges in the primitive cell, in our DFT code (160 atoms): 22 s on one H200.", "HISS in our DFT code: both charges' relaxations, the points of both curves, and the searches for lower electronic states (161 atoms): 269 s on one H100.", "HISS relaxation of the perfect supercell, and band edges in the primitive cell, in our DFT code (160 atoms): 24 s on one H200.", "r²SCAN in our DFT code: both charges' relaxations, the points of both curves, and the searches for lower electronic states (161 atoms): 1,321 s on 32 vCPUs (AMD EPYC 9755).", "r²SCAN relaxation of the perfect supercell, and band edges in the primitive cell, in our DFT code (160 atoms): 27 s on 32 vCPUs (AMD EPYC)."]}